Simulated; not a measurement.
{"formula": "P11H3", "space_group": "Cm", "property": "refractive index and optical absorption", "method": {"name": "r²SCAN+rVV10 by independent particles, moved to HSE06's gap, without excitons, local fields, phonons or spin–orbit coupling", "program": "dft", "known_error": "In our tests on 54 crystals with direct gaps over 1.2 eV, it missed the refractive index measured below the gap by 3% on average, while Abbe numbers were about a quarter too high, and absorption near the edge was often only half the measured."}, "notes": ["Local fields would lower the index and the absorption most for light polarised perpendicular to its layers. In our tests on four layered semiconductors, that index less the one within the layers was 0.2 to 0.6 too high, so a large birefringence may be half the real one, and a small one many times too small or of the wrong sign.", "The onsets share the error of HSE06's gap. In our tests on 150 semiconductors to which it gave 1 to 4 eV, HSE06 missed the measured gap by 0.3 eV on average, and was up to about 1 eV too narrow in ionic ones.", "Coordinates of k are in the reciprocal axes of the conventional cell.", "The remaining notes are on the crystal's structure and ground state.", "The gap in r²SCAN+rVV10 is typically 20 to 30% too narrow, by our tests."], "caution": "Some of these results are doubtful; see the notes after them.", "values": {"refractive_index_at_long_wavelengths": 2.72, "electronic_permittivity": 7.4, "refractive_index_at_589_nm": 3.0, "refractive_index_at_589_nm_by_polarisation": {"at 26° from a": 2.83, "along b": 3.07, "at 55° from c": 3.09}, "birefringence_at_long_wavelengths": 0.164, "birefringence_at_589_nm": 0.259, "abbe_number": null, "onset_of_direct_absorption_at_1_per_μm_eV": 2.25, "onset_above_band_gap_eV": 0.17, "onset_of_direct_absorption_at_10_per_μm_eV": 3.16, "direct_absorption_at_589_nm_per_μm": 0.078, "efficiency_of_an_ideal_solar_cell_0.5_μm_thick_by_direct_absorption_percent": 16.0}, "structure": {"cell": {"a": 12.483, "b": 7.332, "c": 6.699, "beta": 119.3}, "sites": [["P", "2a", 0, 0, 0], ["P", "2a", 0.3087, 0, 0.9541], ["P", "2a", 0.6157, 0, 0.5569], ["P", "4b", 0.0386, 0.2564, 0.6341], ["P", "4b", 0.0916, 0.2604, 0.006], ["P", "4b", 0.2914, 0.238, 0.1355], ["P", "4b", 0.3463, 0.1556, 0.4888], ["H", "2a", 0.0368, 0, 0.2375], ["H", "2a", 0.4393, 0, 0.0796], ["H", "2a", 0.7366, 0, 0.7492]], "relaxed_in": "r²SCAN+rVV10", "starting_structure": "a calculated one from the Open Quantum Materials Database"}, "ground_state": {"method": "r²SCAN+rVV10", "program": "dft", "energy_above_hull_meV_per_atom": 35, "magnetic_order": "none"}, "notes_on_the_results": {"notes": ["Every transition is moved up by 0.57 eV, which makes the least direct gap 2.08 eV, as in HSE06. That is also its band gap.", "The transition across r²SCAN+rVV10's least direct gap, at a point near k = (0.09, 0, −0.19), is weak: its Kane energy 2|p|²/m is 0.03 eV, as a mean over polarisations. The first transition at that point whose mean Kane energy is 1 eV or more lies 1.39 eV higher.", "Some polarisation reaches 1 per μm at 2.22 eV, and at 2.51 eV all of them do, a spread of 0.29 eV. The first polarisation lies at 49° from c and the last at 29° from a, 81° apart.", "Up to 9 eV, the mean ε₂, smoothed by 0.1 eV, has a peak of 12 at 5.9 eV.", "Light of 589 nm lies above the direct gap, so the index there is the real part of a complex one, which we haven't tested and which can change fast with the wavelength. The mean index rises by 0.2381 from 656 to 486 nm, for an Abbe number of 8.4, which doesn't count, since the crystal absorbs at or near those wavelengths.", "Sunlight (AM1.5G) offers 12.8 mA/cm² above the band gap of 2.08 eV, of which a film 500 nm thick on a mirror, with no reflection at its front, absorbs 9.8. With only the radiative loss of a perfect absorber with that gap, a film's efficiency would be 16.0%."]}, "run_times": {"this_property": ["HSE06 single point with band energies (14 atoms, 48 k-points, bands at 6 k-points): 17 s on 16 vCPUs (Intel Xeon 6975P-C).", "r²SCAN+rVV10 single point with independent-particle optics (14 atoms, 72 k-points, 36-point k-mesh for the optics, 82 bands, k·p interpolation between the k-points): 51 s on 4 vCPUs (Intel Xeon).", "r²SCAN+rVV10 single point with independent-particle optics (14 atoms, 72 k-points, 1 k-point for the optics, 23 empty bands): 49 s on 4 vCPUs (Intel Xeon).", "Together these used 11 vCPU-minutes."]}}